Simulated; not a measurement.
{"formula": "RhS2O6F2", "space_group": "P-1", "property": "electronic permittivity and Born charges", "method": {"name": "HSE06 perturbation theory, with the ions held, on the structure from r²SCAN+rVV10, in its magnetic order", "program": "dft", "known_error": "In our tests of HSE06 on 15 magnetic insulators, beside four in which it gave no value or didn't finish, the electronic permittivity was typically 6% from the measured one, and no crystal's mean error was much over 10%, except in two compounds of Eu, whose values were 20 and 51% too high, but no tested crystal was made of layers or chains or had a moment on a 4d or 5d metal."}, "notes": ["The indices and the reflectance, at normal incidence, hold well below the gap and above the vibrations, and the polarisability is by Clausius and Mossotti's relation. A single permittivity is a mean over directions, and the single index and the reflectance follow from the mean electronic permittivity. The principal indices are listed lowest first, and the birefringence is their spread.", "Tensors have x along a and y in the plane of a and b, and a Born tensor is that of the atom at its site's listed position, with a row for each direction of the field. An element's sites are numbered in the structure's order.", "The structure's stability wasn't tested in HSE06.", "The remaining notes are on the crystal's structure and ground state.", "Without a U, the gap in r²SCAN+rVV10 of a compound with moments on an open d shell can be several times too narrow.", "r²SCAN+rVV10 can choose the wrong magnetic order, or give one to a crystal that really has none."], "caution": "The crystal's structure or ground state is in some doubt; see the notes after the results.", "structure": {"cell": {"a": 4.813, "b": 4.977, "c": 6.914, "alpha": 92.56, "beta": 90.91, "gamma": 118.11}, "sites": [["Rh", "1a", 0, 0, 0], ["S", "2i", 0.3414, 0.6764, 0.7635], ["O", "2i", 0.0557, 0.6893, 0.8179], ["O", "2i", 0.34, 0.3943, 0.7989], ["O", "2i", 0.3688, 0.0438, 0.1801], ["F", "2i", 0.3284, 0.6851, 0.5387]], "relaxed_in": "r²SCAN+rVV10", "starting_structure": "a calculated one from the Alexandria database"}, "values": {"electronic_permittivity": 2.58, "refractive_index": 1.6, "principal_refractive_indices": [1.521, 1.618, 1.672], "birefringence": 0.152, "reflectance_below_the_gap": 0.054, "electronic_polarisability_Å3_per_formula_unit": 12.0, "electronic_permittivity_tensor": [[2.79, -0.02, 0], [-0.02, 2.6, 0.08], [0, 0.08, 2.33]], "born_charges_e": [{"site": "Rh", "mean": 2.16, "tensor": [[2.67, -0.3, 0.07], [0.12, 2.09, 0.22], [0.03, 0.22, 1.72]]}, {"site": "S", "mean": 3.85, "tensor": [[4.28, 0.82, 0.02], [-0.65, 3.85, 0.22], [-0.08, 0.18, 3.43]]}, {"site": "O1", "mean": -1.38, "tensor": [[-2.3, 0.23, 0.61], [0.58, -0.97, -0.32], [0.61, -0.24, -0.88]]}, {"site": "O2", "mean": -1.26, "tensor": [[-1.03, 0.12, -0.02], [0.41, -1.96, 0.33], [-0.01, 0.26, -0.8]]}, {"site": "O3", "mean": -1.36, "tensor": [[-1.75, -0.95, -0.61], [-0.48, -1.47, -0.36], [-0.47, -0.4, -0.88]]}, {"site": "F", "mean": -0.92, "tensor": [[-0.53, -0.07, -0.03], [0.09, -0.5, 0.03], [-0.06, 0.09, -1.72]]}]}, "ground_state": {"method": "r²SCAN+rVV10", "program": "dft", "energy_above_hull_meV_per_atom": 46, "magnetic_order": "antiferromagnetic", "kind_of_order_is_decided_in_this_method": false}, "notes_on_the_results": {"notes": ["Light that passes straight through the layers has indices of 1.610 and 1.672, which differ by 0.062.", "The remaining notes are on the crystal's structure and ground state.", "The crystal's relaxation began in space group P-3 with 11 atoms in the primitive cell, and didn't keep that symmetry.", "The magnetic order is undecided, since the lowest states are too close to rank with confidence.", "The ground state leaves out spin–orbit coupling, which is strong on Rh, and can change or remove the moments, and with them the order and any gap."]}, "run_times": {"this_property": ["HSE06 single point (22 atoms, 18 k-points, spin-polarised): 13 s on 16 vCPUs (AMD EPYC).", "HSE06 DFPT permittivity and Born charges with their ground state (22 atoms, 18 k-points, further k-points of its own for the field's response, spin-polarised): 2.8 min on 32 vCPUs (Intel Xeon).", "Together these used 94 vCPU-minutes."]}}